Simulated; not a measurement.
{"film": "amorphous ZrO₂", "guest": "Cs", "charge": "+1", "method": "Plane-wave PAW DFT in our DFT code, at Γ, in fixed periodic cells with one added atom of the guest. Many starts were proposed by a learned potential, and r²SCAN found every structure here, with a cutoff of 330 eV, coarse grids and a held total spin. Energies are single points at those structures, with a free spin and the program's search for lower electronic states, in r²SCAN, r²SCAN+rVV10 and PBEsol at 570 eV, and in HSE06 and DD-PBE0 at 510 eV. (The cutoffs are smooth, and the program's warnings quote their upper ends, 10% higher.) Another method may prefer another site, spin or path than r²SCAN's. DD-PBE0 is PBE0 with 1/ε∞ of exact exchange, here 0.22. A full shell with a wide gap was tested for a magnetic state only in r²SCAN. There is no spin–orbit coupling, and no thermal or zero-point term. A cell's highest filled and lowest empty Kohn–Sham levels are given where they lie at the guest, shifted for its images, which can put them outside the gap.", "cells": "The film is modelled by 6 periodic cells, with no surface, which were chosen from 12 for a low energy and a wide gap. First the learned potential PET-MAD-S 1.6 quenched them from the melt at a median rate of about 70 K/ps, with springs to keep hot anions from pairing. r²SCAN, in an earlier build of our DFT code, then aged each by keeping whichever of over 100 local disturbances lowered it, and r²SCAN+rVV10 relaxed it to zero stress. This record uses 3 of them.", "check_against_measurements": "This film and charge haven't been checked. In the method's main check, which it missed, singly charged ions' barriers in SiO₂ and As₂Se₃ were about a quarter too low. Six looser comparisons were from 56% too low to 31% too high, and four disputed or doubtful measurements were missed by factors of 2 to 9.", "known_errors": "Cells' barriers scatter by a median 21% of their mean. A missed chain leaves a barrier too high, and a missed site too low. Searched twice as hard from another seed, 11 barriers under 2.8 eV moved by a mean of 7% (37% at worst). Higher ones are usually too high: 11 moved by a mean of 12% (39% at worst), mostly downwards. The RPA, at r²SCAN's structures, differed from 113 full shells' barriers by a mean of 4%, and VASP's r²SCAN from 14 barriers by 1%. In cells four times as large, 9 barriers at charge +1 moved by a mean of 1.4%, and 3 other saddles weren't found again. Real films have rarer and deeper traps, and other defects, than a few small cells do.", "film_alone": {"atoms_in_a_cell": {"O": 72, "Zr": 36}, "density_g_per_cm3": 5.51, "r²SCAN_permittivity_at_Γ_as_a_median_of_three_cells": {"static": 21.48, "optical": 4.61}, "gap_at_Γ_eV": {"r²SCAN": 4.1, "r²SCAN+rVV10": 4.09, "PBEsol": 3.59, "HSE06": 5.17, "DD-PBE0": 5.66}}, "definitions": "A cell's barrier is the highest top on the lowest chain of hops found that takes the guest from its lowest site to a site at least 10 Å away, and counts from the lowest site. The search, in r²SCAN, pulled the guest from the low sites in many directions, ran elastic bands between some of them, converged the saddles that mattered, and relaxed to both sides of each. The other methods were run only at the first site and r²SCAN's one or two highest tops, so they can miss their own highest. It's that atom's own barrier, with no field and no other defect. The charge is the whole cell's, and the barrier has no correction for its images. The film's strain energy is that of its atoms as they stand, with the guest taken away, over the untouched film. Its lasting change compares the last site with the first, each emptied and relaxed. Two of the film's atoms count as bonded up to 0.33 Å over their covalent radii's sum, unless both are Si, Ge, B or P and they share two or more N, O or C neighbours. A bond is listed as broken or made only if their distance also changes by over 0.5 Å, and a metal's contacts with metals, Si or Ge aren't listed.", "this_charge's_mean_energy_over_the_stablest_at_mid-gap_eV": {"r²SCAN": 0.0, "HSE06": 0.0}, "methods_spread_percent_of_r²SCAN's": 12, "methods_agree_on_the_cells'_order": true, "rates": {"about": "log₁₀ of the rate a second of such a move, from each method's mean barrier, with an assumed prefactor of 10¹³ a second, no field, and the film and the charge unchanged. An error of 0.2 eV is 1.5 powers of ten at 400 °C.", "100 °C": {"r²SCAN": -61.1, "r²SCAN+rVV10": -60.7, "PBEsol": -54.7, "HSE06": -63.8, "DD-PBE0": -63.2, "r²SCAN's_slowest_and_fastest_cells": [-66.9, -53.4]}, "400 °C": {"r²SCAN": -28.1, "r²SCAN+rVV10": -27.9, "PBEsol": -24.5, "HSE06": -29.6, "DD-PBE0": -29.2, "r²SCAN's_slowest_and_fastest_cells": [-31.3, -23.8]}}, "by_cell": {"cell 1": {"search": "4 paths that a learned potential proposed, 155 pulls and 11 bands met 97 sites and 18 converged saddles, in 8,996 force calls, of which the last 4,650 gained little or nothing.", "r²SCAN": {"lowest_site": {"film's_bonds_changed": {"broken": {"Zr–O": 11}, "made": {"Zr–O": 11}}, "neighbours_Å": "O 2.62, O 2.77, O 2.87, O 3.06, O 3.08, O 3.12, O 3.14, O 3.16, O 3.18, Zr 3.22, O 3.24, O 3.31, O 3.37, O 3.43", "guest's_Bader_charge_e": 0.82, "cell's_moment_μB": 0, "film's_strain_energy_eV": 2.77, "atoms_within_3.6_Å_of_the_guest_xyz": "O 2.59 0.37 -0.13; O -1.52 -1.92 1.28; O 1.28 -0.62 -2.50; O 1.12 -2.40 1.55; O -1.10 2.88 0.07; O -1.50 -1.55 -2.25; O 0.22 -2.94 -1.08; O 1.26 2.05 2.04; O -1.55 0.69 2.69; Zr -0.78 2.43 1.96; O 0.57 2.57 -1.88; O -2.50 1.07 -1.89; Zr -1.95 -2.68 -0.58; Zr -2.93 -0.48 1.59; O -3.19 -1.00 -0.40; O 1.07 -0.32 3.24"}, "highest_top": {"distance_from_the_lowest_site_Å": 2.8, "film's_bonds_changed_since_then": {"broken": {"Zr–O": 16}, "made": {"Zr–O": 16}}, "neighbours_Å": "O 2.62, O 2.73, O 2.76, O 2.84, O 2.86, O 2.90, Zr 2.91, O 3.03, O 3.06, Zr 3.06, Zr 3.14, Zr 3.18, O 3.27, O 3.30", "guest's_Bader_charge_e": 0.78, "cell's_moment_μB": 0, "film's_strain_energy_eV": 5.71, "atoms_within_3.6_Å_of_the_guest_xyz": "O -2.04 -1.61 0.31; O -1.40 -0.94 -2.15; O -0.47 2.71 -0.26; O 1.63 -2.28 0.43; O 1.43 0.66 2.39; O -0.26 -1.97 2.11; Zr 1.55 2.20 -1.10; O 0.19 1.56 -2.58; O 2.91 0.89 -0.32; Zr -2.91 -0.11 -0.94; Zr 2.80 -0.66 1.26; Zr -0.20 -3.14 0.43; O -2.89 1.46 0.45; O -1.24 1.38 2.73; Zr -1.69 2.82 1.39"}, "hops": [{"top_eV": 4.21, "neighbours_at_the_top_Å": "O 2.60, O 2.60, O 2.62, O 2.69, O 2.73, O 2.84, Zr 2.88, O 2.97, Zr 2.98, O 3.09, O 3.17, O 3.23", "next_site_eV": 3.36, "neighbours_there_Å": "O 2.51, O 2.58, O 2.62, O 2.66, O 2.74, O 2.84, O 2.91, Zr 3.00, O 3.02, O 3.35", "guest_moves_Å": 1.9, "film's_largest_move_Å": 3.1, "lesser_sites_passed": 3}, {"top_eV": 4.92, "neighbours_at_the_top_Å": "O 2.62, O 2.73, O 2.76, O 2.84, O 2.86, O 2.90, Zr 2.91, O 3.03, O 3.06, Zr 3.06, Zr 3.14, Zr 3.18, O 3.27, O 3.30", "next_site_eV": 3.54, "neighbours_there_Å": "O 2.59, O 2.80, O 2.81, O 2.85, O 2.91, O 2.92, Zr 3.05, O 3.08, Zr 3.18, Zr 3.23, O 3.30, O 3.31, O 3.35", "guest_moves_Å": 3.3, "film's_largest_move_Å": 2.7, "lesser_sites_passed": 2}, {"top_eV": 4.1, "neighbours_at_the_top_Å": "O 2.58, O 2.80, O 2.80, O 2.83, O 2.91, O 2.94, O 2.96, Zr 3.14, O 3.21, Zr 3.21, O 3.29, O 3.43, O 3.44", "next_site_eV": 1.03, "neighbours_there_Å": "O 2.45, O 2.70, O 2.74, O 2.75, O 2.77, O 2.95, Zr 3.05, O 3.06, O 3.08, O 3.14, Zr 3.17, O 3.25, O 3.35", "guest_moves_Å": 1.1, "film's_largest_move_Å": 3.0, "lesser_sites_passed": 1}, {"top_eV": 1.75, "neighbours_at_the_top_Å": "O 2.44, O 2.71, O 2.73, O 2.74, O 2.76, O 2.94, Zr 3.04, O 3.09, O 3.11, O 3.12, Zr 3.17, O 3.20, O 3.26", "next_site_eV": 0.79, "neighbours_there_Å": "O 2.60, O 2.68, O 2.77, O 2.79, O 2.81, O 2.95, O 3.00, O 3.12, O 3.13, Zr 3.13, O 3.16, O 3.16, Zr 3.18, O 3.51", "guest_moves_Å": 0.2, "film's_largest_move_Å": 1.5, "lesser_sites_passed": 1}, {"top_eV": 4.67, "neighbours_at_the_top_Å": "O 2.48, O 2.57, O 2.58, O 2.65, Zr 2.78, O 2.81, O 3.05, O 3.44, O 3.48", "next_site_eV": 0.52, "neighbours_there_Å": "O 2.62, O 2.62, O 2.68, O 2.87, O 2.92, O 2.96, O 3.06, O 3.08, O 3.27, O 3.42", "guest_moves_Å": 5.3, "film's_largest_move_Å": 2.1, "lesser_sites_passed": 1}, {"top_eV": 3.69, "neighbours_at_the_top_Å": "O 2.47, O 2.55, O 2.62, O 2.71, Zr 2.78, O 2.81, O 2.95, O 2.98, O 3.30", "next_site_eV": 0.63, "neighbours_there_Å": "O 2.70, O 2.71, O 2.72, O 2.72, O 2.84, O 2.86, O 2.88, Zr 3.06", "guest_moves_Å": 4.2, "film's_largest_move_Å": 1.2, "lesser_sites_passed": 1}], "film's_bonds_changed_at_the_end": {"broken": {"Zr–O": 13}, "made": {"Zr–O": 15}}, "lasting_change_in_the_film_eV": -1.7}}, "cell 2": {"search": "5 paths that a learned potential proposed, 125 pulls and 9 bands met 82 sites and 24 converged saddles, in 9,075 force calls, of which the last 4,724 gained little or nothing.", "r²SCAN": {"lowest_site": {"film's_bonds_changed": {"made": {"Zr–O": 1}}, "neighbours_Å": "O 2.65, O 2.71, O 2.76, O 2.79, O 2.84, O 2.87, O 3.10, O 3.43", "guest's_Bader_charge_e": 0.79, "cell's_moment_μB": 0, "film's_strain_energy_eV": 0.97, "atoms_within_3.6_Å_of_the_guest_xyz": "O -1.59 -1.59 -1.40; O 0.96 -0.76 2.42; O -0.62 2.48 1.04; O 2.74 -0.50 -0.16; O 1.44 2.05 -1.35; O 0.95 -0.59 -2.64; O -2.93 -0.18 0.97; Zr -2.23 1.62 1.94; O -0.63 -3.30 0.71; Zr -1.22 -0.82 -3.13; Zr 2.84 -0.39 1.95; Zr -2.54 -2.39 0.23; Zr 0.16 3.46 -0.61; O 2.77 1.80 1.33; O 1.22 -2.98 -1.53"}, "highest_top": {"distance_from_the_lowest_site_Å": 11.1, "film's_bonds_changed_since_then": {"broken": {"Zr–O": 6}, "made": {"Zr–O": 11}}, "neighbours_Å": "O 2.52, O 2.67, O 2.72, O 2.80, Zr 2.81, O 2.83, Zr 2.87, O 2.90, O 2.91, O 3.16, O 3.16", "guest's_Bader_charge_e": 0.8, "cell's_moment_μB": 0, "highest_filled_level": {"over_the_film's_valence_edge_eV": 0.08, "share_on_the_guest": 0.01}, "lowest_empty_level": {"over_the_film's_valence_edge_eV": 3.76, "share_on_the_guest": 0.05}, "film's_strain_energy_eV": 5.16, "atoms_within_3.6_Å_of_the_guest_xyz": "O -1.94 -0.21 1.59; O 0.29 2.46 -1.01; O 2.71 -0.12 -0.10; O -2.36 0.49 -1.41; Zr 1.90 1.17 -1.71; O 0.80 -1.06 2.49; Zr -0.89 -2.13 1.70; O -1.48 -2.48 -0.19; O 0.09 0.62 -2.84; O -0.86 2.24 2.05; O 1.10 -2.87 0.75; Zr 2.62 -1.65 1.43; Zr -1.32 2.08 -2.36; O 2.10 -0.87 -2.61; Zr -3.31 1.11 0.46"}, "hops": [{"top_eV": 5.8, "neighbours_at_the_top_Å": "O 2.51, O 2.54, O 2.60, O 2.69, Zr 2.81, O 2.87, O 2.91, O 3.00, Zr 3.07, O 3.07", "next_site_eV": 5.39, "neighbours_there_Å": "O 2.49, O 2.52, O 2.54, O 2.70, Zr 2.81, O 2.93, O 3.05, Zr 3.08, O 3.12, O 3.15, O 3.23", "guest_moves_Å": 4.2, "film's_largest_move_Å": 1.7, "lesser_sites_passed": 1}, {"top_eV": 5.75, "neighbours_at_the_top_Å": "O 2.51, O 2.51, O 2.64, O 2.64, O 2.74, Zr 2.84, O 2.85, O 2.92, Zr 3.00", "next_site_eV": 2.54, "neighbours_there_Å": "O 2.57, O 2.66, O 2.66, O 2.69, O 2.70, O 2.81, O 2.94, Zr 3.02, O 3.05, O 3.05, Zr 3.09, O 3.39", "guest_moves_Å": 4.0, "film's_largest_move_Å": 1.5, "lesser_sites_passed": 3}, {"top_eV": 2.96, "neighbours_at_the_top_Å": "O 2.58, O 2.59, O 2.76, O 2.81, O 2.82, O 2.84, O 2.85, O 2.93, Zr 2.98, O 3.05, O 3.70", "next_site_eV": 1.86, "neighbours_there_Å": "O 2.57, O 2.61, O 2.66, O 2.79, O 2.82, O 2.86, O 2.90, O 2.95, Zr 2.98, O 2.99", "guest_moves_Å": 3.4, "film's_largest_move_Å": 0.5, "lesser_sites_passed": 1}, {"top_eV": 5.92, "neighbours_at_the_top_Å": "O 2.52, O 2.67, O 2.72, O 2.80, Zr 2.81, O 2.83, Zr 2.87, O 2.90, O 2.91, O 3.16, O 3.16", "next_site_eV": 2.39, "neighbours_there_Å": "O 2.78, O 2.79, O 2.86, O 2.87, O 2.95, O 2.99, O 3.21, Zr 3.26, O 3.27, O 3.34, O 3.40", "guest_moves_Å": 6.9, "film's_largest_move_Å": 2.2, "lesser_sites_passed": 2}], "film's_bonds_changed_at_the_end": {"broken": {"Zr–O": 14}, "made": {"Zr–O": 19}}, "lasting_change_in_the_film_eV": 3.95}}, "cell 3": {"search": "5 paths that a learned potential proposed, 175 pulls and 14 bands met 137 sites and 32 converged saddles, in 16,287 force calls, of which the last 5,040 gained little or nothing.", "r²SCAN": {"lowest_site": {"film's_bonds_changed": {"broken": {"Zr–O": 7}, "made": {"Zr–O": 8}}, "neighbours_Å": "O 2.55, O 2.70, O 2.80, O 2.97, O 2.98, O 3.11, O 3.12, O 3.38", "guest's_Bader_charge_e": 0.83, "cell's_moment_μB": 0, "film's_strain_energy_eV": 2.33, "atoms_within_3.6_Å_of_the_guest_xyz": "O -1.10 1.21 1.96; O -0.80 -2.52 -0.56; O 2.74 0.51 0.20; O -2.09 1.98 -0.73; O 0.76 2.65 -1.14; O -0.90 -0.70 -2.89; O 2.18 -1.79 -1.33; Zr 2.44 1.51 -1.59; O -0.98 -1.90 2.61"}, "highest_top": {"distance_from_the_lowest_site_Å": 7.7, "film's_bonds_changed_since_then": {"broken": {"Zr–O": 13}, "made": {"Zr–O": 11}}, "neighbours_Å": "O 2.49, O 2.51, O 2.62, O 2.64, O 2.65, Zr 2.73, O 2.77, O 3.06", "guest's_Bader_charge_e": 0.76, "cell's_moment_μB": 0, "highest_filled_level": {"over_the_film's_valence_edge_eV": 0.12, "share_on_the_guest": 0.09}, "film's_strain_energy_eV": 4.57, "atoms_within_3.6_Å_of_the_guest_xyz": "O 2.35 -0.52 -0.66; O -2.20 -0.07 -1.20; O 1.00 -2.05 1.29; O -0.22 2.63 -0.21; O 1.23 1.06 2.09; Zr -2.18 1.63 -0.21; O -0.64 -2.41 -1.22; O -2.05 -1.63 1.59; Zr 1.70 -2.49 -0.92; Zr -0.82 -2.99 0.88; O -1.62 2.02 1.99; Zr 1.53 2.83 0.94; Zr 3.09 -0.54 1.44"}, "hops": [{"top_eV": 0.8, "neighbours_at_the_top_Å": "O 2.55, O 2.72, O 2.82, O 2.96, O 3.04, O 3.05, O 3.11, O 3.37", "next_site_eV": 0.19, "neighbours_there_Å": "O 2.58, O 2.62, O 2.67, O 2.84, O 2.89, O 2.91, O 2.92, Zr 3.21, O 3.35, O 3.44", "guest_moves_Å": 0.9, "film's_largest_move_Å": 2.6, "lesser_sites_passed": 2}, {"top_eV": 3.43, "neighbours_at_the_top_Å": "O 2.59, O 2.78, Zr 2.81, O 2.86, O 2.87, O 2.93, Zr 2.93, O 2.96, O 3.01, Zr 3.17, O 3.31", "next_site_eV": 3.09, "neighbours_there_Å": "O 2.69, O 2.72, O 2.74, O 2.77, O 2.79, O 2.85, Zr 2.88, Zr 2.93, O 3.01, O 3.17", "guest_moves_Å": 3.4, "film's_largest_move_Å": 2.1, "lesser_sites_passed": 1}, {"top_eV": 3.52, "neighbours_at_the_top_Å": "O 2.65, O 2.65, O 2.69, O 2.70, O 2.74, O 2.80, O 2.87, Zr 2.94, Zr 2.99, O 3.29", "next_site_eV": 2.32, "neighbours_there_Å": "O 2.50, O 2.58, O 2.59, O 2.71, O 2.81, O 2.84, O 2.96, O 3.01, Zr 3.16, O 3.44", "guest_moves_Å": 1.7, "film's_largest_move_Å": 2.4, "lesser_sites_passed": 1}, {"top_eV": 4.72, "neighbours_at_the_top_Å": "O 2.55, O 2.61, O 2.76, O 2.77, O 2.79, O 2.83, Zr 2.92, O 2.92, O 3.03, O 3.09, Zr 3.13", "next_site_eV": 2.61, "neighbours_there_Å": "O 2.63, O 2.68, O 2.76, O 2.83, O 2.87, Zr 2.88, O 2.89, O 2.92, O 2.93, Zr 3.00, O 3.11, O 3.25", "guest_moves_Å": 3.1, "film's_largest_move_Å": 2.7}, {"top_eV": 3.4, "neighbours_at_the_top_Å": "O 2.68, O 2.71, O 2.75, O 2.82, O 2.84, Zr 2.87, O 2.90, O 2.91, O 2.97, Zr 3.00, O 3.11, O 3.20, O 3.22", "next_site_eV": 2.72, "neighbours_there_Å": "O 2.72, O 2.75, O 2.76, O 2.78, Zr 2.85, O 2.89, O 2.90, O 2.91, O 3.03, Zr 3.03, O 3.03, O 3.17, O 3.26", "guest_moves_Å": 0.1, "film's_largest_move_Å": 1.8}, {"neighbours_at_the_top_Å": "O 2.49, O 2.51, O 2.62, O 2.64, O 2.65, Zr 2.73, O 2.77, O 3.06", "next_site_eV": 2.49, "neighbours_there_Å": "O 2.54, O 2.62, O 2.73, O 2.80, O 2.84, O 2.84, O 2.95, Zr 2.97, O 2.97, O 3.24", "guest_moves_Å": 5.2, "film's_largest_move_Å": 0.7}], "film's_bonds_changed_at_the_end": {"broken": {"Zr–O": 10}, "made": {"Zr–O": 10}}, "lasting_change_in_the_film_eV": -0.55}}}, "doubts": ["Some of these results are doubtful; see the notes after them."], "notes_on_the_results": {"doubts": ["In cell 2 the guest leaves the film damaged, so a lower way probably exists, which may be a collective one."]}, "run_times": ["further relaxations at one charge, in r²SCAN at the searches' cutoff, in our DFT code, 3 runs (109 atoms): 61 to 68 s each on one H100.", "a stretch of the search for hops, in r²SCAN at the searches' cutoff, in our DFT code, 6 runs (109 atoms): 306 to 1,079 s each on one H100.", "searches for saddles and their ends with a learned potential, and not DFT, 6 runs (109 atoms): 471 to 1,072 s each on one shared H100.", "saddles from proposed paths, in r²SCAN at the searches' cutoff, in our DFT code, 3 runs (109 atoms): 121 to 162 s each on one H100.", "single points in r²SCAN, with the search for lower states, in our DFT code, 12 runs (108 to 109 atoms): 120 to 744 s each on 8 vCPUs (AMD EPYC 9755).", "single points in r²SCAN, then r²SCAN+rVV10, then PBEsol, with the search for lower states, in our DFT code, 7 runs (109 atoms): 154 to 254 s each on 8 vCPUs (AMD EPYC 9755).", "single points in HSE06, then DD-PBE0, with the search for lower states, in our DFT code, 7 runs (109 atoms): 15 to 26 s each on one H100.", "relaxations of the film with the guest taken out, in r²SCAN at the searches' cutoff, in our DFT code, 3 runs (108 atoms): 290 to 452 s each on 4 vCPUs (AMD EPYC 9755)."]}